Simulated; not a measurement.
{"material": "HfO2 with Ce on 6.25% of the cation sites, with the dopants filling adjacent cation planes in turn, normal to the polar phase's c axis, stress-free", "wanted": "its permittivity, stiffness and piezoelectric constants", "series": ["HfO2 with 2 Ce on cation sites, in a cell of 32 formula units, stress-free: the dopants' arrangement changes", "HfO2 with 2 X on cation sites, in a cell of 32 formula units, with the dopants filling adjacent cation planes in turn, normal to the polar phase's c axis, stress-free: the element X changes", "HfO2 with n Ce on cation sites, in a cell of 32 formula units, with the dopants filling adjacent cation planes in turn, normal to the polar phase's c axis, stress-free: the number n changes"], "method": "Plane-wave PAW DFT in our DFT code, at 0 K, in a neutral periodic cell of 32 formula units, Hf30Ce2O64, with a smooth cutoff centred at 570 eV (510 in HSE06). Structures were searched with the learned potential PET-MAD, and relaxed on the forces of r²SCAN+rVV10. The search for the tetragonal phase leans against forms in which Hf and Zr lose their eighth bond, so such a form can lie lower. The cell's edges are relaxed and its angles held, but for the monoclinic one. Values in r²SCAN, PBEsol, LDA and HSE06 are each relaxed again in that functional, on its own lattice. Gaps are between the last filled and the first empty level on four k-points that include Γ, after a search for lower electronic states. Optical permittivities and Born charges are by perturbation theory, on k-points that our DFT code refines. The ions' harmonic response, the stiffness and the Berry phases are by finite differences on the k-point (¼, ¼, ¼), and in HSE06 on those four points.", "definitions": "Permittivities are relative and at fixed strain, stiffnesses are at fixed field, and piezoelectric constants are the proper ones. All are those of one domain, with no part from moving walls, hopping defects or a change of phase. Axes 1, 2 and 3 are x, y and z, which lie along or near each cell's a, b and c. In the polar phase a is the long axis, and c points along the polarisation as counted from the fluorite structure. The tetragonal phase has a cell like the fluorite's, and its fourfold axis is that of its largest shift, which is usually a. d33f is along c, with the plane across it clamped. A mean is a third of the trace. The effective polar frequency is that at which one vibration with all the Born charges' strength would give the ions' part of the permittivity. The shifts are means along axis 3, for a field or a strain along it, and linearity is tested only there. Coordinations are Hoppe's effective ones.", "known_errors": ["Mean errors of r²SCAN+rVV10 against measurements at room temperature, with marks that were set beforehand: monoclinic and polar fluorites' static permittivity, 17% on 4 values (mark 25%); bulk yttria-stabilised zirconia's static permittivity, 21% on 4 values (mark 20%) and 44% on 1 change with doping, which misses; doped tetragonal and cubic films' static permittivity, 41% on 6 values (mark 25%), which misses; yttria-stabilised zirconia's optical permittivity, 9% on 1 value (mark 10%).", "For HfO2 and its alloys alone, the sizes were off by these amounts: static permittivity −31 to +145% (8 values).", "For ZrO2 and its alloys alone, the sizes were off by these amounts: static permittivity −11 to +27% (6 values); optical permittivity +9% (1 value).", "Laboratories differ by up to about half on these permittivities. Stiffnesses, piezoelectric constants, strained films and uncompensated vacancies weren't checked against measurements.", "Against denser k-meshes, in one or two doped cells, the semilocal permittivities, stiffnesses and e33 moved by 0.2% at most, and the shears' e by under 2%, but the one k-point splits tetragonal HfO2's two equal principal values by up to 6%.", "In 16 polar cells VASP, along our DFT code's patterns of shifts, differed on average by 2.9% in the ions' part of ε33, 3.7% in e33 and 0.6% in C33.", "In 3 doped hafnias, the standard deviation between two or three quasi-random arrangements was 0 to 2% in the monoclinic phase's mean static permittivity, 1 to 5% in the polar one's, 18 to 39% in the tetragonal one's and 7 to 43% in e33.", "In 5 doped zirconias, the standard deviation between two or three quasi-random arrangements was 0 to 1% in the monoclinic phase's mean static permittivity, 1 to 10% in the polar one's, 2 to 7% in the tetragonal one's and 3 to 32% in e33."], "doubts": ["Some of these results are doubtful; see the notes after them."], "phases": {"polar orthorhombic (Pca2₁)": {"mean_static_permittivity": {"r²SCAN+rVV10": 22.2, "r²SCAN": 23.0, "PBEsol": 23.7, "LDA": 22.5, "HSE06": 22.0}, "static_permittivity_11_22_33": {"r²SCAN+rVV10": [19.7, 23.8, 23.1], "r²SCAN": [20.2, 24.8, 23.9], "PBEsol": [21.0, 25.8, 24.2], "LDA": [20.1, 24.5, 22.9], "HSE06": [19.3, 23.6, 23.2]}, "mean_optical_permittivity": {"r²SCAN+rVV10": 4.88, "r²SCAN": 4.85, "PBEsol": 5.32, "LDA": 5.34, "HSE06": 4.49}, "e33_C_per_m2": {"r²SCAN+rVV10": -1.54, "r²SCAN": -1.38, "PBEsol": -1.45, "LDA": -1.62, "HSE06": -1.38}, "e31_C_per_m2": {"r²SCAN+rVV10": -1.59, "r²SCAN": -1.86, "PBEsol": -1.53, "LDA": -1.25, "HSE06": -1.88}, "e32_C_per_m2": {"r²SCAN+rVV10": -1.52, "r²SCAN": -1.51, "PBEsol": -1.46, "LDA": -1.43, "HSE06": -1.47}, "e15_C_per_m2": {"r²SCAN+rVV10": -0.2, "r²SCAN": -0.27, "PBEsol": -0.19, "LDA": -0.12, "HSE06": -0.29}, "e24_C_per_m2": {"r²SCAN+rVV10": 0.63, "r²SCAN": 0.62, "PBEsol": 0.68, "LDA": 0.71, "HSE06": 0.54}, "d33_pm_per_V": {"r²SCAN+rVV10": -2.5, "r²SCAN": -1.9, "PBEsol": -2.4, "LDA": -3.0, "HSE06": -1.8}, "d31_pm_per_V": {"r²SCAN+rVV10": -2.5, "r²SCAN": -3.8, "PBEsol": -2.5, "LDA": -1.2, "HSE06": -4.0}, "d32_pm_per_V": {"r²SCAN+rVV10": -1.9, "r²SCAN": -1.7, "PBEsol": -1.9, "LDA": -1.9, "HSE06": -1.6}, "d15_pm_per_V": {"r²SCAN+rVV10": -2.2, "r²SCAN": -3.0, "PBEsol": -2.2, "LDA": -1.2, "HSE06": -3.4}, "d24_pm_per_V": {"r²SCAN+rVV10": 6.6, "r²SCAN": 6.7, "PBEsol": 7.7, "LDA": 7.6, "HSE06": 5.6}, "d33f_pm_per_V": {"r²SCAN+rVV10": -3.92, "r²SCAN": -3.49, "PBEsol": -3.84, "LDA": -4.14, "HSE06": -3.4}, "C11_C22_C33_GPa": {"r²SCAN+rVV10": [394, 409, 393], "r²SCAN": [370, 407, 397], "PBEsol": [377, 391, 379], "LDA": [414, 411, 391], "HSE06": [365, 416, 406]}, "C23_C13_C12_GPa": {"r²SCAN+rVV10": [136, 118, 157], "r²SCAN": [135, 110, 146], "PBEsol": [133, 118, 153], "LDA": [142, 134, 172], "HSE06": [136, 106, 144]}, "C44_C55_C66_GPa": {"r²SCAN+rVV10": [96, 93, 134], "r²SCAN": [94, 87, 128], "PBEsol": [88, 86, 126], "LDA": [93, 95, 136], "HSE06": [96, 85, 128]}, "Hill_bulk_and_shear_moduli_GPa": {"r²SCAN+rVV10": [224, 115], "r²SCAN": [217, 112], "PBEsol": [217, 108], "LDA": [234, 114], "HSE06": [217, 113]}, "gap_eV": {"r²SCAN+rVV10": 2.4, "r²SCAN": 2.35, "PBEsol": 2.11, "LDA": 2.17, "HSE06": 4.13}, "lattice_constants_A": {"r²SCAN+rVV10": [5.252, 5.048, 5.071], "r²SCAN": [5.269, 5.06, 5.087], "PBEsol": [5.248, 5.047, 5.069], "LDA": [5.201, 5.008, 5.025], "HSE06": [5.265, 5.061, 5.087]}, "what_explains_them_in_r²SCAN+rVV10": {"volume_per_cation_site_A3": 33.61, "density_g_per_cm3": 10.281, "by_element": {"Ce": {"coordination": 6.7, "bond_A": 2.256, "bader_charge_e": 2.41, "mean_born_charge_e": 5.46, "shift_against_O_pm_per_MV_per_cm": 0.99, "shift_against_O_pm_per_percent_of_strain": -1.72}, "Hf": {"coordination": 6.8, "bond_A": 2.134, "bader_charge_e": 2.73, "mean_born_charge_e": 5.24, "shift_against_O_pm_per_MV_per_cm": 0.73, "shift_against_O_pm_per_percent_of_strain": -1.07}, "O": {"coordination": 3.4, "bond_A": 2.138, "bader_charge_e": -1.36, "mean_born_charge_e": -2.63}}, "largest_shear_stress_that_the_held_shape_leaves_GPa": 0.3, "anions'_mean_polar_shift_A": 0.28, "effective_polar_frequency_per_cm": 302, "ions'_part_of_the_permittivity_33": {"linear": 18.3, "between fields of ±1 MV/cm": 18.3}, "with_the_ions_clamped": {"e33_C_per_m2": 0.62, "C33_GPa": 444}, "ions'_part_of_e33_C_per_m2": {"linear": -2.16, "between strains of ±0.5%": -2.17}}}, "tetragonal (P4₂/nmc)": {"mean_static_permittivity": {"r²SCAN+rVV10": 76.2, "r²SCAN": 123.9, "PBEsol": 79.0, "LDA": 52.5, "HSE06": 81.2}, "static_permittivity's_principal_values": {"r²SCAN+rVV10": [18.2, 101.1, 109.2], "r²SCAN": [18.2, 169.4, 184.2], "PBEsol": [19.5, 103.8, 113.8], "LDA": [19.7, 65.0, 72.9], "HSE06": [18.4, 109.6, 115.5]}, "mean_optical_permittivity": {"r²SCAN+rVV10": 4.92, "r²SCAN": 4.89, "PBEsol": 5.37, "LDA": 5.41, "HSE06": 4.54}, "Hill_bulk_and_shear_moduli_GPa": {"r²SCAN+rVV10": [204, 70]}, "gap_eV": {"r²SCAN+rVV10": 2.67, "r²SCAN": 2.61, "PBEsol": 2.35, "LDA": 2.41, "HSE06": 4.29}, "lattice_constants_A": {"r²SCAN+rVV10": [5.194, 5.073, 5.071], "r²SCAN": [5.22, 5.084, 5.083], "PBEsol": [5.183, 5.07, 5.068], "LDA": [5.116, 5.029, 5.026], "HSE06": [5.205, 5.081, 5.08]}, "share_of_Hf_and_Zr_with_eight_bonds_of_those_that_vacancies_allow": {"r²SCAN+rVV10": 1.0, "r²SCAN": 1.0, "PBEsol": 1.0, "LDA": 1.0, "HSE06": 1.0}, "what_explains_them_in_r²SCAN+rVV10": {"volume_per_cation_site_A3": 33.4, "density_g_per_cm3": 10.346, "by_element": {"Ce": {"coordination": 7.7, "bond_A": 2.293, "bader_charge_e": 2.42, "mean_born_charge_e": 5.32, "shift_against_O_pm_per_MV_per_cm": 2.89}, "Hf": {"coordination": 6.6, "bond_A": 2.141, "bader_charge_e": 2.74, "mean_born_charge_e": 5.31, "shift_against_O_pm_per_MV_per_cm": 4.17}, "O": {"coordination": 3.3, "bond_A": 2.15, "bader_charge_e": -1.36, "mean_born_charge_e": -2.65}}, "anions'_mean_tetragonal_shift_along_a_b_c_A": [0.26, 0.04, 0.0], "effective_polar_frequency_per_cm": 150, "ions'_part_of_the_permittivity_33": {"linear": 104.2, "between fields of ±1 MV/cm": 99.8}}}, "monoclinic (P2₁/c)": {"mean_static_permittivity": {"r²SCAN+rVV10": 18.2, "r²SCAN": 18.6, "PBEsol": 19.1, "LDA": 18.3, "HSE06": 17.8}, "static_permittivity's_principal_values": {"r²SCAN+rVV10": [15.1, 18.9, 20.6], "r²SCAN": [15.5, 19.2, 21.0], "PBEsol": [15.9, 19.8, 21.8], "LDA": [15.1, 19.0, 20.9], "HSE06": [15.1, 18.3, 20.0]}, "mean_optical_permittivity": {"r²SCAN+rVV10": 4.72, "r²SCAN": 4.68, "PBEsol": 5.11, "LDA": 5.14, "HSE06": 4.33}, "Hill_bulk_and_shear_moduli_GPa": {"r²SCAN+rVV10": [177, 98]}, "gap_eV": {"r²SCAN+rVV10": 2.43, "r²SCAN": 2.39, "PBEsol": 2.14, "LDA": 2.2, "HSE06": 4.11}, "lattice_constants_A": {"r²SCAN+rVV10": [5.282, 5.117, 5.21], "r²SCAN": [5.325, 5.143, 5.204], "PBEsol": [5.298, 5.125, 5.199], "LDA": [5.239, 5.077, 5.165], "HSE06": [5.333, 5.155, 5.192]}, "what_explains_them_in_r²SCAN+rVV10": {"angles_deg": [90.0, 90.0, 99.1], "volume_per_cation_site_A3": 34.76, "density_g_per_cm3": 9.941, "by_element": {"Ce": {"coordination": 6.8, "bond_A": 2.247, "bader_charge_e": 2.4, "mean_born_charge_e": 5.45, "shift_against_O_pm_per_MV_per_cm": 0.56}, "Hf": {"coordination": 6.7, "bond_A": 2.13, "bader_charge_e": 2.72, "mean_born_charge_e": 5.17, "shift_against_O_pm_per_MV_per_cm": 0.52}, "O": {"coordination": 3.4, "bond_A": 2.136, "bader_charge_e": -1.35, "mean_born_charge_e": -2.6}}, "largest_shear_stress_that_the_held_shape_leaves_GPa": 0.2, "effective_polar_frequency_per_cm": 338, "ions'_part_of_the_permittivity_33": {"linear": 14.1, "between fields of ±1 MV/cm": 14.1}}}}, "changes": {"from": "HfO2 with Ce on 6.25% of the cation sites, stress-free", "the polar phase's mean static permittivity": {"r²SCAN+rVV10": 0.1, "r²SCAN": 0.1, "PBEsol": 0.1, "LDA": 0.1, "HSE06": 0.0, "methods_agree_on_the_sign": "too close to tell"}, "the polar phase's e33, in C/m²": {"r²SCAN+rVV10": -0.05, "r²SCAN": -0.03, "PBEsol": -0.03, "LDA": -0.06, "HSE06": -0.02, "methods_agree_on_the_sign": "yes"}, "the polar phase's d33 with its plane clamped, in pm/V": {"r²SCAN+rVV10": -0.13, "r²SCAN": -0.08, "PBEsol": -0.1, "LDA": -0.14, "HSE06": -0.04, "methods_agree_on_the_sign": "too close to tell"}, "the tetragonal phase's mean static permittivity": {"r²SCAN+rVV10": 2.6, "r²SCAN": 5.2, "PBEsol": 2.8, "LDA": 1.8, "HSE06": 2.2, "methods_agree_on_the_sign": "yes"}, "the monoclinic phase's mean static permittivity": {"r²SCAN+rVV10": 0.0, "r²SCAN": 0.0, "PBEsol": -0.1, "LDA": 0.0, "HSE06": 0.0, "methods_agree_on_the_sign": "too close to tell"}}, "r²SCAN+rVV10_structure_of_the_polar_phase": {"cell_A": [[10.504, 0.0, 0.0], [0.0, 10.096, 0.0], [0.0, 0.0, 10.142]], "fractional_positions": {"Ce": "0.9863 0.9961 0.9962; 0.2423 0.2550 0.9979", "Hf": "0.9821 0.9919 0.4994; 0.0149 0.7554 0.7476; 0.0156 0.7575 0.2491; 0.9837 0.4907 0.0013; 0.9826 0.4918 0.4998; 0.0139 0.2621 0.7451; 0.0149 0.2629 0.2560; 0.7622 0.9914 0.7461; 0.7649 0.9908 0.2526; 0.7338 0.7585 0.0011; 0.7340 0.7579 0.4997; 0.7657 0.4918 0.7507; 0.7662 0.4915 0.2492; 0.7309 0.2606 0.0004; 0.7318 0.2586 0.4997; 0.4850 0.9879 0.0027; 0.4835 0.9915 0.5003; 0.5170 0.7585 0.7498; 0.5169 0.7583 0.2520; 0.4868 0.4955 0.9998; 0.4836 0.4914 0.4998; 0.5165 0.2596 0.7501; 0.5166 0.2585 0.2518; 0.2670 0.9871 0.7484; 0.2663 0.9879 0.2559; 0.2359 0.7558 0.0000; 0.2322 0.7584 0.4998; 0.2665 0.4943 0.7468; 0.2664 0.4928 0.2514; 0.2340 0.2581 0.4995", "O": "0.8626 0.8519 0.8697; 0.8825 0.8552 0.6237; 0.8667 0.8552 0.3760; 0.8755 0.8485 0.1292; 0.9329 0.5883 0.8180; 0.8163 0.5904 0.5702; 0.9341 0.5887 0.3194; 0.8157 0.5881 0.0680; 0.8658 0.3543 0.8752; 0.8809 0.3561 0.6235; 0.8651 0.3564 0.3761; 0.8821 0.3552 0.1263; 0.9238 0.0937 0.8041; 0.8117 0.0876 0.5632; 0.9330 0.0892 0.3175; 0.8071 0.0928 0.0743; 0.6156 0.8949 0.8742; 0.6318 0.8936 0.6232; 0.6163 0.8945 0.3753; 0.6320 0.8961 0.1253; 0.6823 0.6591 0.8205; 0.5664 0.6596 0.5697; 0.6847 0.6600 0.3199; 0.5681 0.6610 0.0718; 0.6176 0.3958 0.8750; 0.6326 0.3946 0.6253; 0.6160 0.3950 0.3753; 0.6348 0.3948 0.1253; 0.6785 0.1587 0.8208; 0.5651 0.1593 0.5720; 0.6819 0.1605 0.3209; 0.5601 0.1627 0.0695; 0.3688 0.8562 0.8762; 0.3830 0.8553 0.6261; 0.3669 0.8544 0.3779; 0.3860 0.8495 0.1270; 0.4328 0.5946 0.8206; 0.3163 0.5903 0.5687; 0.4337 0.5912 0.3216; 0.3162 0.5883 0.0687; 0.3737 0.3649 0.8686; 0.3830 0.3549 0.6230; 0.3660 0.3554 0.3751; 0.3912 0.3647 0.1299; 0.4235 0.0980 0.8282; 0.3156 0.0889 0.5705; 0.4336 0.0896 0.3224; 0.3162 0.0752 0.0773; 0.1224 0.8859 0.8693; 0.1321 0.8946 0.6231; 0.1150 0.8938 0.3759; 0.1402 0.8860 0.1305; 0.1833 0.6580 0.8177; 0.0660 0.6593 0.5692; 0.1831 0.6602 0.3208; 0.0640 0.6628 0.0658; 0.1150 0.3968 0.8711; 0.1331 0.3944 0.6247; 0.1175 0.3955 0.3785; 0.1271 0.4059 0.1312; 0.1687 0.1489 0.8142; 0.0630 0.1636 0.5631; 0.1845 0.1606 0.3190; 0.0629 0.1697 0.0806"}}, "notes_on_the_results": {"doubts": ["The methods disagree widely on the tetragonal phase's mean static permittivity: from 52.5 to 123.9."]}, "run_times": ["one phase's search with PET-MAD, and its r²SCAN+rVV10 relaxations in our DFT code, 6 runs (96 atoms): 152 to 528 s each on 8 vCPUs (AMD EPYC).", "r²SCAN+rVV10 relaxations and responses to fields and strains, for 3 phases, in our DFT code (96 atoms): 4,331 s on 16 vCPUs (AMD EPYC).", "the phases relaxed again in r²SCAN, in our DFT code, with steps from PET-MAD (96 atoms): 201 s on 8 vCPUs (AMD EPYC).", "r²SCAN relaxations and responses to fields and strains, for 3 phases, in our DFT code (96 atoms): 2,424 s on 16 vCPUs (AMD EPYC).", "the phases relaxed again in PBEsol, in our DFT code, with steps from PET-MAD (96 atoms): 192 s on 8 vCPUs (AMD EPYC).", "PBEsol relaxations and responses to fields and strains, for 3 phases, in our DFT code (96 atoms): 3,389 s on 16 vCPUs (Intel Xeon).", "the phases relaxed again in LDA, in our DFT code, with steps from PET-MAD (96 atoms): 372 s on 8 vCPUs (AMD EPYC).", "LDA relaxations and responses to fields and strains, for 3 phases, in our DFT code (96 atoms): 1,238 s on 16 vCPUs (AMD EPYC).", "HSE06 relaxations and responses to fields and strains, for 3 phases, in our DFT code (96 atoms): 517 s on one H200."]}